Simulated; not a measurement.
{"molecule": "AlMeI2", "what": "The cross section and rate for the ionisation of diiodo(methyl)aluminium by electrons, with its polarisability, in the gas", "formula": "CH3AlI2", "ligands": {"Me": "methyl"}, "about": "Each species is calculated as one molecule in vacuum, in its lowest form found. Molecules are chosen to fill series, and some have never been made.", "series": ["The ions of MMeI2, in the gas", "The ions of AlI2X, in the gas", "The ions of AlMeX2, in the gas", "The ions of AlMe₃₋ₙIₙ, in the gas", "The ions of AlMeIₙ, in the gas"], "method": {"structure": "The lowest form found of the neutral, a singlet, from starts that the learned potential OrbMol-v2 proposed. It was relaxed in ωB97X-D3(BJ), in PySCF.", "cross_section": "The binary-encounter-Bethe (BEB) model of Kim and Rudd (Phys. Rev. A 50, 3954), a formula with no fitted constant, on the binding and kinetic energies of Hartree–Fock orbitals from PySCF 2.15.1. Those are in def2-TZVP. The level with the largest share (92%) of the orbital that ωB97X-D3(BJ)'s ion lacks is moved to ωB97M-V's vertical ionisation energy, as is any that lies above that, and the others keep Hartree–Fock's energies, which are often too deep. The rates depend strongly on those levels, so they're rougher than the peak. It's the total over all the ions that a collision gives, but leaves out excitation followed by autoionisation. Orbitals of like energies are listed together. Atoms beyond Ne have that basis uncontracted, and SBKJC core potentials, after Huo and Kim (Chem. Phys. Lett. 319, 576). Ionisation from those cores is left out.", "on_G₀W₀'s_levels": "The same sum, on ωB97X-D3(BJ)'s orbitals in that basis, with their binding energies from PySCF's G₀W₀ (density-fitted, by analytic continuation), and with no level moved. Each estimates a band of the photoelectron spectrum, without spin–orbit coupling, though beyond about 20 eV a real band often breaks up into satellites. Levels that DFT puts deeper than 40 eV only keep DFT's energies, and are marked so. A level's make-up is Löwdin's, in the free atoms' orbitals.", "dipole_and_polarisability": "ωB97M-V without its VV10 term, in PySCF, with all electrons in x2c-TZVPPall and diffuse functions. The polarisability is the electronic part alone, from the dipole in small static fields."}, "checks_against_measurements": ["On 13 measured peak cross sections of main-group molecules (etchants, CO2 and halides of Si, Ga, Ge and Sn), BEB on Hartree–Fock's levels is off by a mean of 1.54 Å² (20.6%), and it misses the limits that were set beforehand (20% in values, 50% in their differences, and 85% of those with the right sign). Its mean signed error is -9.8%, and its largest is 3.71 Å². Its differences between related molecules are 38% off, and 10 of the 11 that are clearly not zero have the right sign. On those 13, BEB on G₀W₀'s levels is off by 22.7%, and misses the limits too. On 7 more (alcohols, oxides of nitrogen and C2H2), which are too few to judge, the two are off by 12.5% and 20.6%, or 16.1% and 19.5% with a rough value for SiMe4.", "The rates, and the cross sections away from the peak, aren't checked.", "On 240 measured photoelectron bands up to 20 eV, of 50 small closed-shell molecules with no metal (matched in order), G₀W₀ is off by a mean of 0.24 eV (1.6%) and at most 1.0 eV, which passes the limit of 3% that was set beforehand. On 58 measured first bands of closed shells, many with heavy atoms, G₀W₀ is off by a mean of 0.15 eV (1.3%) and at most 0.5 eV, which passes the limit of 3% that was set beforehand. Radicals' aren't checked.", "On 16 measured polarisabilities (of hydrides, halides, three metallocenes and OsO4), ωB97M-V is off by a mean of 0.31 Å³ (3.6%), which passes the limit of 6% that was set beforehand, as do its trends. It had no case like this one, so this counts as unchecked."], "vertical_ionisation_energy_eV": {"ωB97M-V": 9.5, "PBE0-D3(BJ)": 9.2, "r²SCAN-D4": 9.09, "B2GP-PLYP-D3(BJ)": 9.37, "CCSD(T)": 9.52}, "Hartree–Fock_orbitals_[binding_eV,kinetic_eV,electrons]": [[10.0, 13.7, 2, "moved to the ionisation energy"], [10.3, 12.9, 2], [10.5, 15.4, 2], [10.8, 11.9, 2], [11.7, 13.9, 2], [12.0, 18.5, 2], [14.6, 13.9, 2], [15.4, 24.9, 4], [24.4, 10.7, 4], [25.7, 30.5, 2], [305.2, 435.9, 2]], "BEB_cross_section_Å²": {"10 eV": 0.113, "12 eV": 1.41, "15 eV": 4.28, "20 eV": 8.54, "30 eV": 13.3, "50 eV": 16.0, "70 eV": 15.8, "100 eV": 14.5, "200 eV": 10.6, "500 eV": 5.84, "1000 eV": 3.45}, "its_peak": {"eV": 56, "Å²": 16.1}, "BEB_rate_coefficient_for_Maxwellian_electrons_m³_per_s": {"kT = 2 eV": {"value": 7.1e-16, "with_the_methods'_highest_and_lowest_ionisation_energies": [7.1e-16, 7.9e-16]}, "kT = 3 eV": {"value": 5.4e-15, "with_the_methods'_highest_and_lowest_ionisation_energies": [5.3e-15, 5.7e-15]}, "kT = 5 eV": {"value": 3.1e-14, "with_the_methods'_highest_and_lowest_ionisation_energies": [3.1e-14, 3.2e-14]}, "kT = 10 eV": {"value": 1.4e-13, "with_the_methods'_highest_and_lowest_ionisation_energies": [1.4e-13, 1.4e-13]}}, "on_G₀W₀'s_levels": {"G₀W₀_levels_[binding_eV,kinetic_eV,electrons,make-up]": [[9.8, 13.9, 2, "99% I 5p"], [10.0, 13.1, 2, "99% I 5p"], [10.1, 16.7, 2, "81% I 5p"], [10.5, 12.0, 2, "86% I 5p"], [11.3, 14.2, 2, "83% I 5p"], [11.4, 18.4, 2, "42% I 5p, 35% C 2p"], [13.9, 13.4, 2, "42% I 5p, 25% Al 3s"], [14.5, 25.1, 4, "58% C 2p, 36% H 1s"], [21.0, 10.6, 2, "84% I 5s"], [21.8, 24.0, 2, "36% I 5s, 30% C 2s"], [22.0, 18.3, 2, "47% I 5s, 22% C 2s"], [279.3, 435.5, 2, "99% C 1s", "DFT's"]], "BEB_cross_section_Å²": {"10 eV": 0.0486, "12 eV": 1.67, "15 eV": 4.78, "20 eV": 9.26, "30 eV": 14.4, "50 eV": 17.2, "70 eV": 16.9, "100 eV": 15.5, "200 eV": 11.3, "500 eV": 6.17, "1000 eV": 3.64}, "its_peak": {"eV": 56, "Å²": 17.2}, "BEB_rate_coefficient_for_Maxwellian_electrons_m³_per_s": {"kT = 2 eV": 7.9e-16, "kT = 3 eV": 5.9e-15, "kT = 5 eV": 3.4e-14, "kT = 10 eV": 1.5e-13}, "agreement": "Its first level, at 9.77 eV, is within 1% of ωB97M-V's vertical ionisation energy without its spin–orbit shift. Its peak is 7% above that on Hartree–Fock's levels, and its rate at kT = 3 eV is 11% above theirs."}, "in_ωB97M-V": {"dipole_moment_D": 1.65, "mean_polarisability_Å³": 16.2}, "atoms_in_ωB97X-D3(BJ)_Å": "Al 0.000 0.000 0.000; C 0.241 0.432 1.868; H 1.291 0.393 2.164; H -0.136 1.440 2.069; H -0.330 -0.256 2.498; I -2.231 -0.381 -0.926; I 1.881 -0.170 -1.552", "run_times": ["ωB97X-D3(BJ) relaxations of a neutral species, with its vibrations, and its single points in four functionals and with spin–orbit coupling, and its ions at that structure, its Hartree–Fock orbitals and its dipole in small fields, in PySCF (7 atoms): 396 s on 8 vCPUs (AMD EPYC).", "ωB97X-D3(BJ) single points of a neutral and its cation, with the neutral's Hartree–Fock orbitals and G0W0 levels, in PySCF (7 atoms): 70 s on 4 vCPUs (Intel Xeon)."]}